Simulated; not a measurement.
{"formula": "SrYMg2", "space_group": "P4/mmm", "property": "optical response and colour of a metal", "method": {"name": "r²SCAN", "program": "dft", "known_error": "In our tests on 21 metals, its reflectance near 633 nm missed the measured one by 4 percentage points in the median, but by 19 to 28 in copper, TiN and AuAl₂, and in an earlier test by 38 in VN."}, "notes": ["The spectrum is that of independent particles, without local fields or spin–orbit coupling. The free electrons' damping isn't calculated, but taken as 0.1 eV. The transitions between bands are smeared by 0.1 eV, and their lifetimes, which would smooth peaks and dips, are left out.", "A reflectance is a flat surface's at normal incidence, and the colour is that of its mirror reflection in daylight. They and ε are means over polarisations. The film is free-standing and has that mean ε, and the sunlight is AM1.5G. The sphere is far smaller than the wavelength, and a value for a range is a mean over photon energy. The dip is the lowest clear local minimum from 390 to 750 nm, and its place is only rough.", "The lowest plasmon is taken as the first energy at which ε₁ rises through zero with an ε₂ under 2, or under 5 if that zero is sharp. The strongest peak of energy loss can lie far higher. Over 8 eV ε₁ often grazes zero, so the plasmon can be many eV wide, and another zero could have counted. Its energy hasn't been tested against measurement."], "values": {"unscreened_plasma_energy_of_free_electrons_eV": 3.4, "least_unscreened_plasma_energy_over_polarisations_eV": 3.13, "polarisation_of_plasmon_and_onset": "along c", "lowest_plasmon_eV": 10.24, "interband_onset_eV": null, "reflectance_percent": {"450 nm": 51, "550 nm": 47, "633 nm": 51, "650 nm": 52}, "permittivity_at_633_nm": {"ε1": -3.2, "ε2": 11}, "dip_in_reflectance": {"wavelength_nm": 510, "reflectance_percent": 43}, "interband_ε2": {"0.5 eV": 53, "0.75 eV": 29, "1 eV": 18, "1.25 eV": 17, "1.5 eV": 16, "2 eV": 11, "3 eV": 9.0, "5 eV": 3.1}, "plasmonic_quality_−ε1/ε2_at_633_nm": 0.29, "colour_CIELAB": {"L*": 74, "a*": 6, "b*": -3, "C*": 7}, "sunlight_absorbed_by_an_opaque_piece_percent": 42, "daylight_through_a_10_nm_film_percent": 40, "width_of_hyperbolic_range_eV": 0.0, "absorption_of_a_small_sphere_in_water_um2_per_um3": {"400 to 700 nm": 24, "700 to 1350 nm": 8.6}, "mean_interband_ε2_from_800_to_2500_nm": 24}, "structure": {"cell": {"a": 5.705, "c": 3.879}, "sites": [["Sr", "1a", 0, 0, 0], ["Y", "1c", 0.5, 0.5, 0], ["Mg", "2e", 0, 0.5, 0.5]], "relaxed_in": "r²SCAN", "starting_structure": "a calculated one from the Alexandria database"}, "ground_state": {"method": "r²SCAN", "program": "dft", "energy_above_hull_meV_per_atom": 71, "magnetic_order": "none"}, "notes_on_the_results": {"notes": ["The free electrons' plasma energy is 3.40 eV (3.1 across c and 3.9 along c). The plasmon is given for light polarised along c, where the crystal conducts best. That polarisation's ε₁ first rises through zero at 2.33 eV, but with an ε₂ of 9.7 that is too damped to count as a plasmon. The lowest zero that is sharp, or has little loss, is the plasmon at 10.24 eV.", "Up to 8 eV, the mean ε₂ of the transitions between bands has a local peak of 13 at 2.7 eV. For light polarised along c, the ε₂ of the transitions between bands is already over 1 at 0.3 eV, the lowest energy that is looked at, so no onset is given. A clear window, in which it stays under 1 just above the plasmon, is looked for only where the plasmon lies under 5 eV.", "At 633 nm, depending on the polarisation, it reflects 54% across c and 45% along c, a contrast of 8 points by the unrounded values.", "Between 0.5 and 5 eV, a small sphere of it in water absorbs with its most prominent peak at 4.32 eV, where its cross-section for each volume is 163 μm² per μm³ and ε is −2.5 + 2.4i for the polarisation that absorbs most. The sphere's plasmon needs ε₁ near −3.5 and a small ε₂.", "From 2.34 eV to 2.64 eV, ε₁ is negative for one polarisation and positive for another. But to count as hyperbolic it has to be larger in size than ε₂ in both, and no such range is 0.05 eV wide. Within that stretch it comes nearest at 2.44 eV, where ε is −1.5 + 9.4i across c and 1.7 + 11i along c."]}, "run_times": {"this_property": ["r²SCAN single point with independent-particle optics (4 atoms, 448 k-points, 112-point k-mesh for the optics, 67 bands, k·p interpolation between the k-points): 56 s on 4 vCPUs (Intel Xeon)."]}}